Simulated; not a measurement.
{"formula": "LaIr2Si2", "space_group": "I4/mmm", "property": "surface energy and work function", "of": {"face": "(0 0 1)", "terminations": ["La, with Si at 1.34 Å beneath it as cut", "Si, with 2 Ir at 1.25 Å beneath it as cut"]}, "method": {"name": "r²SCAN on a slab", "program": "dft", "known_error": "In our r²SCAN tests, work functions were 0.2 eV too low on average and up to 0.7 (37 faces of 16 crystals), and five elements' mean surface energies within 21% of measurement; compounds' are untested."}, "notes": ["The surface stress is rough: in our test on one face of a metal, it went from 0.8 to 1.9 N/m with the mesh and the thickness.", "The cut breaks 23.5 La–Ir (3.31 Å) and 23.5 La–Si (3.21 Å) bonds per nm², for the two new faces together.", "The slab's two sides differ, so its energy and stress are their means, and any pair of numbers is in the order of the terminations.", "The slab is bare and stoichiometric. A learned potential (PET-OMat) chose its cut and starting positions, from which r²SCAN relaxed it, with its middle held. A reconstruction may have been missed, and no other thickness was tried.", "The values leave out spin–orbit coupling."], "values": {"mean_surface_energy_J_per_m2": 1.4, "work_function_eV": [2.42, 4.66], "mean_tensile_surface_stress_averaged_over_directions_N_per_m": 1.0, "outer_atoms_move_out_from_slab_middle_A": [{"La": -0.18}, {"Si": -0.13}]}, "structure": {"cell": {"a": 4.127, "c": 10.37}, "sites": [["La", "2a", 0, 0, 0], ["Ir", "4d", 0, 0.5, 0.25], ["Si", "4e", 0, 0, 0.3704]], "relaxed_in": "r²SCAN", "starting_structure": "a measured one from the Crystallography Open Database", "slab": {"atoms": 15, "thickness_A": 15.6, "surface_cell": {"a": 4.13, "b": 4.13, "gamma": 90.0}}}, "ground_state": {"method": "r²SCAN", "program": "dft", "energy_above_hull_meV_per_atom": 0, "magnetic_order": "none"}, "notes_on_the_results": {"notes": ["Another cut of this face gives 1.45 J/m²."]}, "run_times": {"this_property": ["The learned potential PET-OMat, first guess at the structure, which DFT may not use (5 atoms): 8 s on 4 vCPUs (AMD EPYC).", "The learned potential PET-OMat, screening and relaxations of candidate slabs, 3 runs (at most 112 atoms): from 28 s (1 face) to 91 s (13 faces) on 16 vCPUs (AMD EPYC), summing to 2.5 min.", "r²SCAN relaxation in a fixed cell, 4 runs (cell with vacuum): from 14 s (15 atoms, 81 k-points, 5 steps) to 63 s (30 atoms, 45 k-points, 5 steps) on 16 vCPUs (AMD EPYC), summing to 2.6 min.", "r²SCAN single point, 4 runs: from 32 s (5 atoms, 2,548 k-points) to 51 s (5 atoms, 2,450 k-points) on 4 vCPUs (AMD EPYC), summing to 2.7 min.", "r²SCAN single point, 4 runs: from 30 s (20 atoms, 196 k-points, cell with vacuum) to 59 s (30 atoms, 98 k-points, cell with vacuum) on 16 vCPUs (AMD EPYC), summing to 2.8 min.", "Together these used 2.3 vCPU-hours.", "These runs were for 4 cuts of its faces together."]}}